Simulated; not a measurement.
{"formula": "C24H24B2O6", "space_group": "P-1", "property": "band gap", "method": {"name": "HSE06, without phonons or spin–orbit coupling, but for the values that name the coupling", "program": "dft", "known_error": ""}, "notes": ["Coordinates of k are in the reciprocal axes of the conventional cell."], "structure": {"cell": {"a": 5.811, "b": 6.019, "c": 15.267, "alpha": 81.56, "beta": 88.64, "gamma": 69.23}, "sites": [["C", "2i", 0.0053, 0.4147, 0.2927], ["C", "2i", 0.0185, 0.0797, 0.1797], ["C", "2i", 0.1194, 0.3005, 0.9639], ["C", "2i", 0.1192, 0.0881, 0.5835], ["C", "2i", 0.1335, 0.5804, 0.0503], ["C", "2i", 0.2007, 0.7358, 0.8062], ["C", "2i", 0.2043, 0.2508, 0.6302], ["C", "2i", 0.2099, 0.5683, 0.7514], ["C", "2i", 0.229, 0.2377, 0.2765], ["C", "2i", 0.2345, 0.075, 0.2207], ["C", "2i", 0.2649, 0.3751, 0.0146], ["C", "2i", 0.375, 0.3469, 0.573], ["H", "2i", -0.0108, 0.0263, 0.6231], ["H", "2i", 0.0321, 0.1835, 0.5195], ["H", "2i", 0.277, 0.9316, 0.5714], ["H", "2i", 0.2886, 0.4264, 0.5075], ["H", "2i", 0.293, 0.1544, 0.6941], ["H", "2i", 0.3709, 0.7216, 0.8382], ["H", "2i", 0.385, 0.4308, 0.7426], ["H", "2i", 0.3953, 0.2334, 0.3086], ["H", "2i", 0.4095, 0.9423, 0.2071], ["H", "2i", 0.4234, 0.4809, 0.6014], ["H", "2i", 0.4607, 0.2792, 0.0251], ["H", "2i", 0.454, 0.801, 0.4349], ["B", "2i", 0.0179, 0.8935, 0.1217], ["O", "2i", 0.0179, 0.5574, 0.3516], ["O", "2i", 0.1943, 0.104, 0.9201], ["O", "2i", 0.2218, 0.6993, 0.1039]], "relaxed_in": "r²SCAN+rVV10", "starting_structure": "a measured one from the Crystallography Open Database"}, "values": {"band_gap_eV": 3.92, "gap_type": "direct", "valence_top_at": "zone-boundary point k = (0.5, 0, −0.5)", "conduction_bottom_at": "zone-boundary point k = (0.5, 0, −0.5)", "least_direct_gap_eV": 3.92, "band_gap_with_spin_orbit_eV": 3.92}, "ground_state": {"method": "r²SCAN+rVV10", "program": "dft", "energy_above_hull_meV_per_atom": 208, "band_gap_eV": 3.17, "magnetic_order": "none"}, "notes_on_the_results": {"notes": ["The conduction bands are as low at the zone-boundary point k = (0.5, 0, 0), to within 0.01 eV.", "Spin–orbit coupling doesn't change the gap in r²SCAN on this structure, and so is taken not to change HSE06's.", "The remaining notes are on the crystal's structure and ground state.", "Its volume ends 5% smaller than in the measured structure from which it began. The calculation leaves out thermal and zero-point expansion."]}, "run_times": {"this_property": ["HSE06 single point with band energies (56 atoms, 12 k-points, bands at 8 k-points): 61 s on 16 vCPUs (Intel Xeon).", "r²SCAN single point, 2 runs (56 atoms): 12 s (24 k-points) and 14 s (84 k-points) on 16 vCPUs.", "r²SCAN single point with band energies, 3 runs (56 atoms, 24 k-points): from 22 s (bands at 75 k-points) to 36 s (bands at 54 k-points) on 16 vCPUs (Intel Xeon), summing to 82 s.", "r²SCAN+SOC single point with band energies (56 atoms, 24 k-points, with a search for the band edges over many further k-points): 11 s on 16 vCPUs (AMD EPYC).", "Together these used 48 vCPU-minutes.", "Of these, the runs added for a study of the band edges with spin–orbit coupling (methods run: r²SCAN, r²SCAN+SOC) used 32 vCPU-minutes.", "A calculation may also rest on runs that weren't added for it."]}}